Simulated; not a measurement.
{"formula": "Zr6Ga2C", "space_group": "P2_1/c", "property": "orbital make-up of the electronic states", "method": {"name": "r²SCAN, with Löwdin's projections of the states", "program": "our DFT code", "known_error": "In our tests on 61 crystals, our DFT code and VASP agreed within 0.05 eV on a centre and 1 point on a share nine times in ten, but another choice of orbitals often changes a share by 10 to 60% of itself, and typically moves a centre by 0.1 eV, or by 0.3 for an early metal's d and 0.7 for a metal's p."}, "notes": ["Our DFT code projects the states on free atoms' orbitals, made orthogonal by Löwdin's method, and our own script averages over energy, so counts and shares are approximate.", "A shell's centre is the mean energy of the middle 80% of its filled states, over all its element's atoms, and its marks are the means around their 10% and 90% points. Its count includes its share of the bonds, so a formally empty shell has one too.", "Energies are from the Fermi level, and states are counted down to −17 eV. A shell may have gaps between its marks, so its centre is a mean and needn't be a level. Weight in a distant band can pull a mark far out, and the centre too.", "Densities of states are of both spins, and are converged to about 5%, except beside narrow peaks and in dips. Those at the Fermi level are averaged over about 0.1 eV, so beside a steep edge they take in its tail.", "The rest of the states lies in shells that aren't named, such as most elements' outer s, or in no orbital, as between the atoms. Most metals' empty p shells aren't projected on, so their neighbours' counts and shares take in part of that weight."], "caution": "The crystal's structure or ground state is in some doubt; see the notes after the results.", "values": {"filled_shells": {"Zr 4d": {"electrons_per_atom": 2.9, "centre_eV": -1.52, "lower_mark_eV": -4.7, "upper_mark_eV": -0.2}, "Ga 4s": {"electrons_per_atom": 1.2, "centre_eV": -6.53, "lower_mark_eV": -7.2, "upper_mark_eV": -4.1}, "Ga 4p": {"electrons_per_atom": 2.6, "centre_eV": -1.83, "lower_mark_eV": -3.7, "upper_mark_eV": -0.6}, "C 2p": {"electrons_per_atom": 3.3, "centre_eV": -3.18, "lower_mark_eV": -4.0, "upper_mark_eV": -1.5}}, "states_at_the_fermi_level_per_eV_per_atom": 0.79, "mean_states_per_eV_per_atom_in_ranges_from_the_fermi_level": {"−1.5 to 0 eV": 1.02, "−0.3 to 0 eV": 1.02, "0 to 0.3 eV": 0.7, "0 to 1.5 eV": 0.63}, "shares_at_the_fermi_level_percent": {"Zr 4d": 83, "Ga 4p": 7, "C 2p": 2, "the rest": 8}, "states_at_the_fermi_level_per_eV_per_atom_of_its_element": {"Zr 4d": 0.99, "Ga 4s": 0.016, "Ga 4p": 0.23, "C 2p": 0.13}}, "structure": {"cell": {"a": 5.792, "b": 7.072, "c": 10.359, "beta": 122.75}, "sites": [["Zr", "4e", 0.137, 0.0279, 0.2546], ["Zr", "4e", 0.1929, 0.7015, 0.0491], ["Zr", "4e", 0.3812, 0.1664, 0.0461], ["Ga", "4e", 0.3157, 0.1113, 0.7442], ["C", "2a", 0, 0, 0]], "relaxed_in": "r²SCAN", "starting_structure": "a calculated one from the Alexandria database"}, "ground_state": {"method": "r²SCAN", "program": "our DFT code", "energy_above_hull_meV_per_atom": 98, "magnetic_order": "ferromagnetic", "kind_of_order_is_decided_in_this_method": false}, "notes_on_the_results": {"notes": ["Within 1.5 eV of the Fermi level the density of states, per eV and atom and averaged over about 0.1 eV, is highest (1.23) at −0.30 eV. It stays above half of that from −1.83 to +0.93 eV, which reaches beyond those 1.5 eV. Within 1.5 eV of the Fermi level it is lowest (0.50) at +1.30 eV.", "The remaining notes are on the crystal's structure and ground state.", "The magnetic order is undecided, since the lowest states are too close to rank with confidence. DFT often gives a metal weak moments that the real one lacks, so this one's may not be real."]}, "run_times": {"this_property": ["Our DFT code, r²SCAN single point with density of states (18 atoms, 120 k-points, 960-point k-mesh for the density of states, spin-polarised): 3.0 min on 16 vCPUs (AMD EPYC)."]}}